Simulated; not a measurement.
{"formula": "Cu3TiO4", "space_group": "C2/m", "property": "magnetic ground state among collinear orders", "method": {"name": "r²SCAN+U (U = 3 eV on Cu and 1.4 eV on Ti)", "program": "dft", "known_error": "It can choose the wrong order, or give one to a crystal that really has none, and on three antiferromagnets of divalent Cu in our tests, r²SCAN with a U made the strongest coupling 1.3 to 1.9 times the measured one. Its competing phases and elements may have used any of our builds. Put on one zero, their energies agreed within 0.13 meV per atom in nine of ten, but about one magnetic run in fifty ended in another state."}, "notes": ["The moments are spins alone, and a site's is that within a sphere whose radius is about 0.4 of its atom's shortest bond.", "A label such as Cu1 counts that element's sites, in the structure's order.", "In our tests on ten oxides and oxychlorides of divalent Cu, the gap in r²SCAN with a U missed measured ones by 0.4 eV on average, and was from 1.0 too narrow to 0.4 too wide.", "With a U, an order of the d orbitals can distort a crystal far more than it really does."], "caution": "Some of these results are doubtful; see the notes after them.", "values": {"magnetic_order": "antiferromagnetic", "kind_of_order_is_decided_in_this_method": true, "net_moment_μB_per_formula_unit": 0.0, "site_moments_μB": {"Cu1": [0.68, -0.68], "O2": [0.13, -0.13]}, "list_of_orders": [{"order": "the ground state's order (spins opposed in none of the Cu1–Cu1 pairs at 2.94 Å, all at 5.72 Å and all at 6.05 Å)", "energy_meV_per_magnetic_atom": -2.4}, {"order": "spins opposed in none of the Cu1–Cu1 pairs at 2.94 Å, all at 5.72 Å and none at 6.05 Å", "energy_meV_per_magnetic_atom": -2.3}, {"order": "spins opposed in none of the Cu1–Cu1 pairs at 2.94 Å, none at 5.72 Å and all at 6.05 Å", "energy_meV_per_magnetic_atom": -0.1}, {"order": "parallel spins", "energy_meV_per_magnetic_atom": 0}, {"order": "spins opposed in all of the Cu1–Cu1 pairs at 2.94 Å, none at 5.72 Å and half at 6.05 Å", "energy_meV_per_magnetic_atom": 1.5}]}, "structure": {"cell": {"a": 11.747, "b": 2.941, "c": 5.721, "beta": 106.24}, "sites": [["Cu", "2a", 0, 0, 0], ["Cu", "4i", 0.2644, 0, 0.7092], ["Ti", "2d", 0, 0.5, 0.5], ["O", "4i", 0.1024, 0, 0.6568], ["O", "4i", 0.4281, 0, 0.7796]], "relaxed_in": "r²SCAN+U (U = 3 eV on Cu and 1.4 eV on Ti)", "starting_structure": "a calculated one from the Alexandria database"}, "ground_state": {"method": "r²SCAN+U", "program": "dft", "energy_above_hull_meV_per_atom": 20}, "notes_on_the_results": {"notes": ["By their coarse meshes of k-points, the list's energies can be several meV off.", "The crystal's relaxation began in space group Cm with 8 atoms in the primitive cell, and ended within 0.03 Å of the higher symmetry of space group C2/m.", "Spins are parallel out to 2.94 Å, and opposed in all of the Cu1–Cu1 pairs at 5.72 Å and in none at 5.88 Å.", "This is the lowest state found from 22 collinear starts. The list's distances and energies, per magnetic atom, are from rougher runs with fewer k-points, on one structure close to the final one. With the two compared states relaxed and with the full k-points, this state lies 2.3 meV per magnetic atom below parallel spins. The list leaves out further states. The atoms that count as magnetic here are 1/3 of the Cu.", "Parallel spins end 767 meV per magnetic atom lower from a later start than from their first one, which may come from another structure, other moments or another filling of the orbitals.", "The electrons with a U may settle in several states, and this is the lowest that a search found in this cell. The orbitals with a U have less symmetry than the starting structure, and the atoms were free to follow."]}}